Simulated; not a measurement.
{"formula": "CuZnRhO4", "space_group": "Imma", "property": "electronic permittivity and Born charges", "method": {"name": "HSE06 perturbation theory, with the ions held, on the structure from r²SCAN", "program": "dft", "known_error": "In our tests of HSE06 on 15 magnetic insulators, beside four in which it gave no value or didn't finish, the electronic permittivity was typically 6% from the measured one, and no crystal's mean error was much over 10%, except in two compounds of Eu, whose values were 20 and 51% too high, but no tested crystal had a moment on a 4d or 5d metal."}, "notes": ["HSE06, or a U, can also open a gap in a crystal that is really a metal, and an insulator's response then doesn't apply to it.", "The remaining notes are on the crystal's structure and ground state.", "r²SCAN binds monovalent Cu in oxides too weakly against divalent Cu and the metal, by about 0.1 eV for each Cu atom in our test against measurement. So it makes Cu₂O unstable against CuO and Cu, though the real one is stable.", "Without a U, r²SCAN can turn an insulating oxide or halide with moments into a metal.", "r²SCAN can give a metal moments that are too large, or that the real one lacks, and can choose the wrong order."], "caution": "Some of these results are doubtful; see the notes after them.", "structure": {"cell": {"a": 5.875, "b": 6.013, "c": 8.392}, "sites": [["Cu", "4c", 0.25, 0.25, 0.25], ["Zn", "4e", 0, 0.25, 0.6315], ["Rh", "4a", 0, 0, 0], ["O", "8h", 0, 0.0227, 0.2402], ["O", "8i", 0.2299, 0.25, 1.0096]], "relaxed_in": "r²SCAN", "starting_structure": "a calculated one from the Alexandria database"}, "values": {"electronic_permittivity": null, "refractive_index": null, "principal_refractive_indices": null, "birefringence": null, "reflectance_below_the_gap": null, "electronic_polarisability_Å3_per_formula_unit": null, "electronic_permittivity_tensor": null, "born_charges_e": null}, "ground_state": {"method": "r²SCAN", "program": "dft", "energy_above_hull_meV_per_atom": 30, "magnetic_order": "ferromagnetic", "kind_of_order_is_decided_in_this_method": false}, "notes_on_the_results": {"notes": ["No permittivity is given. In HSE06 this magnet came out with no gap, or almost none. Its states weren't searched in that functional, so that needn't be the lowest.", "The crystal has no gap in r²SCAN, and a separate run found one of 0.05 eV in HSE06.", "The remaining notes are on the crystal's structure and ground state.", "The magnetic order is undecided, since the lowest states are too close to rank with confidence."]}, "run_times": {"this_property": ["HSE06 single point (14 atoms, 4×4×4 k-mesh, spin-polarised): 36 s on 16 vCPUs (Intel Xeon)."]}}